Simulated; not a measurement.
{"step": "SiI3N(C(CH3)(NCH3))(CH3)* → SiI2N(C(CH3)(NCH3))(CH3)* + I*", "face": "NiSi₂(111)", "about": "Part of a network of reactions for the thermal atomic layer deposition of NiSi2 on itself. The slab was cut from the crystal at rev-vdW-DF2's lattice (a = 5.437 Å), and is 10.9 Å thick, with its lowest 50% of atoms held and Si outermost. In rev-vdW-DF2 it had the lowest surface energy of 18 endings of 9 low-index faces that aren't polar, each in its smallest cell, at chemical potentials midway between those of the film's equilibria with its two neighbouring solids. In rev-vdW-DF2's tests of this slab with Cl, CO and an adatom, a finer k-mesh than the energies' moved an energy of adsorption by up to 0.02 eV (2.5%), a wider cell (where the site was the same) by 0.009 eV (1.1%), and more held layers by 0.01 eV (1.2%), where the percentages are of those energies' mean size.", "method": "Plane-wave PAW DFT in our DFT code. rev-vdW-DF2 made the structures and vibrations, from starts that learned potentials proposed, and r²SCAN+rVV10, optB88-vdW and RPBE are single points on those structures. optB88-vdW is close kin to rev-vdW-DF2, so their agreement shows little, and RPBE has no dispersion, so it binds large fragments too weakly. A star marks what is adsorbed. Each fragment is alone in its cell on a clean face, where a film that grows is crowded and rough. Energies are electronic, with no zero-point energy unless they say so. The slab is Ni48Si96, with its lowest 72 atoms held, in a cell of 1.54 nm² by 30 Å, with a dipole correction. Its k-mesh is 2×2 shifted for structures and 2×2 shifted for energies, which are extrapolated from a Gaussian smearing of 0.2 eV. Each energy had a search for lower electronic states. rev-vdW-DF2's also tested for a magnet, and the other methods have spin only where it found one. Wavenumbers are with the slab held still, so by the reduced mass the stretch of a bond to one of its atoms is too low, by up to about half where that atom is much the lighter. Reactants and products are each at their lowest found, and apart, from runs that aren't among those timed here. For a metal complex that any cycle doses, a whole silane, H2, O2, O3 and N2O, that is only among the forms in which it lands from the gas. Free molecules and solids were relaxed in rev-vdW-DF2 too, in cells and meshes of their own, and each method has one cutoff for them and the slab. Atoms count as bonded within 1.22 times the sum of their covalent radii plus 0.1 Å, and hollows of different stacking aren't told apart.", "search": "The learned potential PET-MAD began 18 scans and 40 guesses with the bonds half made, and refined the lowest, which it also tried at 24 other places. Another learned potential climbed from 32 copies of the lowest tops. DFT tried 3 of the lowest paths, and a lower one may exist. Moves between sites and conformers are taken to be faster than the step. One calculator jumped between all these structures, which is the likely cause of any warning on its trajectory's energy.", "known_errors": ["Against 15 barriers of small molecules on Ru, Rh, Ir and NiAl, derived from measurements (three are those of functionals that match molecular beams, one of them RPBE), the mean absolute error was 0.41 eV (46% of the mean size) in rev-vdW-DF2, 0.50 (55%) in r²SCAN+rVV10, 0.35 (39%) in optB88-vdW and 0.16 (18%) in RPBE. On average rev-vdW-DF2 put the 7 from the gas 0.56 eV (77%) too low, the 5 splittings on the surface 0.29 eV (31%) too low and the 3 recombinations 0.28 eV (22%) too high. In rev-vdW-DF2, 29 differences between them of over 0.2 eV (0.87 on average) were 58% off, and 86% had the right sign. So rev-vdW-DF2 missed our pass mark (0.2 eV and 25%, with differences under 50% off and 85% right in sign). RPBE met it. Trends between faces are barely tested. No measured case had a halogen, a precursor or a large ligand, or was on Mo or a silicide.", "A random 162 steps were searched again on PET-MAD alone, about three times as hard and from another seed. In rev-vdW-DF2 its top was over 0.1 eV lower (about 14% of a typical barrier) in 24, and that much higher in 11. Only 10 of the lower ones were converged saddles that lead to the products, and those were at most 0.5 eV lower.", "As a test of the program alone, VASP made r²SCAN+rVV10 single points on the same structures for 1099 steps of smaller fragments without spin. Its barriers differed from our DFT code's by a mean 0.004 eV (0.6% of their mean size), and by at most 0.03."], "outcome": "The top is a saddle that was converged on DFT's forces, with a negative curvature along its mode. DFT relaxations from its two sides gave the structures before and after it. Those could stop at 0.05 eV/Å, so either may be a shelf and no true minimum.", "top_above_the_reactants_eV": {"rev-vdW-DF2": 0.0, "r²SCAN+rVV10": 0.07, "optB88-vdW": -0.01, "RPBE": 0.02, "range": "0.08 eV, of values near zero (0.08 eV without RPBE)"}, "top_above_the_free_molecule_eV": {"rev-vdW-DF2": -0.67, "r²SCAN+rVV10": -0.67, "optB88-vdW": -0.86, "RPBE": 1.08, "range": "1.94 eV, 237% of their mean size (0.19 eV without RPBE)", "signs": "differ, but only by RPBE's"}, "reaction_energy_eV": {"rev-vdW-DF2": -1.61, "r²SCAN+rVV10": -1.69, "optB88-vdW": -1.55, "RPBE": -1.24, "range": "0.45 eV, 30% of their mean size (0.14 eV without RPBE)", "signs": "agree"}, "rates": {"about": "By transition-state theory, at kT/h over the highest in free energy of the top and the two sides, with no tunnelling, diffusion or count of equivalent paths. Where two fragments meet, a constant is per site, and is to be multiplied by both coverages. The adsorbate's atoms vibrate harmonically on a rigid slab, with imaginary modes and those under 50 cm⁻¹ raised to that, which understates the entropy of what is loosely bound.", "°C": [200, 300, 400], "forward": {"rev-vdW-DF2_zero_point_change_to_the_top_eV": -0.01, "rev-vdW-DF2_prefactor_over_the_top_at_300_°C_per_s": "2.0e+12", "log10_rate_constant_per_s": {"rev-vdW-DF2": [12.4, 12.4, 12.4], "r²SCAN+rVV10": [11.7, 11.8, 11.9], "optB88-vdW": [12.5, 12.5, 12.5], "RPBE": [12.2, 12.2, 12.2], "range": [0.8, 0.7, 0.6], "range_without_RPBE": [0.8, 0.7, 0.6]}}, "backward": {"rev-vdW-DF2_zero_point_change_to_the_top_eV": -0.02, "rev-vdW-DF2_prefactor_over_the_top_at_300_°C_per_s": "1.9e+12", "log10_rate_constant_per_s": {"rev-vdW-DF2": [-4.7, -1.7, 0.4], "r²SCAN+rVV10": [-6.2, -3.0, -0.7], "optB88-vdW": [-3.9, -1.0, 0.9], "RPBE": [-0.9, 1.4, 3.0], "range": [5.3, 4.4, 3.7], "range_without_RPBE": [2.3, 2.0, 1.6]}}, "from_the_gas": {"about": "Of an ideal gas that is trapped at every collision, and then either leaves or takes this step, on 15 sites a nm².", "collisions_per_site_and_s_at_10_Pa": [3600.0, 3300.0, 3000.0], "log10_chance_per_collision": {"rev-vdW-DF2": [-1.3, -2.4, -3.2], "r²SCAN+rVV10": [-1.4, -2.4, -3.2], "optB88-vdW": [-0.1, -0.8, -1.8], "RPBE": [-20.0, -17.8, -16.3], "range": [19.9, 17.0, 14.5], "range_without_RPBE": [1.3, 1.6, 1.4]}}}, "in_rev-vdW-DF2": {"apart": {"SiI3N(C(CH3)(NCH3))(CH3)*": "N to 1 Si", "SiI2N(C(CH3)(NCH3))(CH3)*": "N to 1 Si; Si to 1 Ni and 1 Si", "I*": "I to 1 Si"}, "along_the_path": {"before": {"eV_against_the_top_on_the_structures_mesh": -0.01, "parting_Si16–I18_Å": 2.48, "bonded": "N to 1 Si"}, "top": {"eV_against_the_top_on_the_structures_mesh": 0.0, "parting_Si16–I18_Å": 2.59, "bonded": "N to 1 Si; I to 1 Si"}, "after": {"eV_against_the_top_on_the_structures_mesh": -0.3, "parting_Si16–I18_Å": 3.98, "bonded": "N to 1 Si; I to 1 Si"}}, "at_the_top": {"bonds_to_the_slab_Å": {"N5–Si(s)": [1.91], "I18–Si(s)": [3.0]}, "own_bonds_Å": {"C1–N5": 1.48, "N5–C6": 1.36, "C6–C7": 1.5, "C6–N11": 1.34, "N11–C12": 1.47, "N11–Si16": 1.85, "Si16–I17": 2.5, "Si16–I18": 2.59, "Si16–I19": 2.52}, "bader_charge_e": -0.4, "bader_charges_e": {"C1": 0.3, "N5": -1.33, "C6": 1.0, "C7": 0.0, "N11": -1.42, "C12": 0.28, "Si16": 1.5, "I17": -0.39, "I18": -0.26, "I19": -0.4}, "work_function_eV": {"clean": 4.74, "with_it": 4.3}, "largest_move_of_a_slab_atom_Å": 0.22, "wavenumbers_cm-1": "23i 16 23 29 40 46 58 73 81 90 118 138 146 153 168 203 211 244 249 270 353 360 385 392 410 485 603 646 842 931 996 1032 1052 1084 1094 1120 1155 1326 1350 1356 1394 1405 1411 1418 1427 1435 1439 1480 2918 2927 2939 2989 2994 2999 3013 3036 3047", "structure_Å": "C1 0.00 0.00 2.64; H2 -0.33 -1.04 2.48; H3 0.15 0.19 3.71; H4 0.96 0.12 2.13; N5 -0.93 1.01 2.09; C6 -2.04 1.20 2.85; C7 -2.66 0.04 3.57; H8 -2.51 -0.90 3.01; H9 -2.21 -0.07 4.57; H10 -3.74 0.19 3.71; N11 -2.54 2.43 3.04; C12 -1.69 3.59 2.76; H13 -0.66 3.25 2.59; H14 -1.73 4.28 3.61; H15 -2.04 4.13 1.87; Si16 -4.15 2.78 3.89; I17 -4.66 5.18 3.36; I18 -6.11 1.56 2.72; I19 -3.52 2.60 6.32; Si(s) -0.83 1.34 0.21; Si(s) -7.43 1.36 0.03"}}, "notes": ["SiI3N(C(CH3)(NCH3))(CH3)* is taken as it lands from the gas, with no full bond from its Si to the slab. A form with one may be much lower, and may be the one in which it lands on another face.", "Whatever has over nine atoms other than H is in a wider cell than the rest. Each energy is taken against its own cell's clean slab.", "In RPBE the reactant lies above the free molecule at this structure, so that method's rates here mean little."], "run_times": ["a search for a fragment's poses with the learned potential PET-MAD (163 atoms): 2,628 s on 16 vCPUs (Intel Xeon).", "a search for a step's saddles with the learned potential PET-MAD (163 atoms): 1,263 s on 16 vCPUs (Intel Xeon).", "rev-vdW-DF2 search for a saddle and its ends in our DFT code, with the learned potential PET-MAD choosing the steps (163 atoms): 5,320 s on 16 vCPUs (Intel Xeon).", "rev-vdW-DF2 relaxation of a slab in our DFT code (144 atoms): 56 s on 16 vCPUs (AMD EPYC).", "rev-vdW-DF2 single point on a slab in our DFT code, with a search for lower electronic states, 3 runs (144 to 163 atoms): 43 to 506 s each on 16 vCPUs (AMD EPYC).", "r²SCAN+rVV10 single point on a slab in our DFT code, with a search for lower electronic states, 2 runs (144 to 163 atoms): 229 to 389 s each on 16 vCPUs (AMD EPYC, Intel Xeon).", "optB88-vdW single point on a slab in our DFT code, with a search for lower electronic states, 2 runs (144 to 163 atoms): 49 to 313 s each on 16 vCPUs (AMD EPYC, Intel Xeon).", "RPBE single point on a slab in our DFT code, with a search for lower electronic states, 2 runs (144 to 163 atoms): 35 to 65 s each on 16 vCPUs (AMD EPYC).", "searches for saddles and their ends with a learned potential, and not DFT (163 atoms): 38 s on one shared H100.", "rev-vdW-DF2 force constants of an adsorbate by finite differences in our DFT code, 4 runs (163 atoms): 712 to 2,089 s each on 16 vCPUs (AMD EPYC, Intel Xeon)."]}